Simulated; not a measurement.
{"what": "The passage of one Na atom through monolayer 1T-PtS₂ with two S vacancies, one in each face and as close as they can be.", "series": ["Metals through monolayer 1T-PtS₂ with two S vacancies, one in each face and as close as they can be (the metal changes)", "Na through openings in monolayer 1T-PtS₂ (the opening changes)", "Na through sheets with two chalcogen vacancies, one in each face and as close as they can be (the sheet changes)"], "method": "Plane-wave PAW DFT in our DFT code, with a smooth cutoff about 570 eV, Gaussian smearing of 0.01 eV, a dipole correction and a search for lower electronic states at each minimum and top. Structures, and every value that names no other method, are from r²SCAN+rVV10 on Γ alone, at its own lattice constant. The values of HSE06+rVV10, rev-vdW-DF2, RPBE are single points at those structures, and not their own minima or saddles. HSE06's rVV10 has our DFT code's own fitted damping. RPBE has no dispersion. Each value under energies includes the change that r²SCAN+rVV10 gave on a Γ-centred 3×3 k-mesh. The periodic cell is neutral, with one guest, and the sheet free-standing, with no substrate, metal film or field. Energies are static, with no zero-point or thermal terms, and with collinear spin and no spin–orbit coupling.", "search": "The learned potential PET-MAD-S 1.6 proposed the structures: it dropped the atom on up to ten spots of each face (or of one, where they're alike) and put it at 16 random places in the sheet, all within 3.3 Å of the defect's middle, and relaxed 15 ways through, of which 2 had their minima relaxed in DFT. The minima and tops given here were then relaxed in r²SCAN+rVV10, with every atom free and the cell fixed, the tops by a climbing elastic band. The atom was also dropped into the widest channel in r²SCAN+rVV10 itself. The path is the lowest over all those hops, which may be joined through copies by symmetry. Hops that looked far lower than the highest weren't climbed. No path was tried on which the atom stays behind in place of one of the sheet's, so a lower route may exist.", "lab_check": "The barriers are unchecked, as we found no measured one for a metal's passage through a known opening. Against related measurements, mostly on supported sheets or bulk crystals, r²SCAN+rVV10 missed two of our marks. Taking a top under the free atom's energy plus 0.3 eV as passable, it gave 4 of 5 reported outcomes (3 of them inferred with DFT's help), but not the only one that was blocked, Au at bilayer silica. For K on graphene it gave a binding 46% (0.46 eV) stronger, and a height just over 7% lower, than those on graphite, against marks of 25% and 7%. It met our marks on 6 bond lengths in graphene's holes (1.2% off on average; 4 are EXAFS fits of N-doped carbon powders) and on adatoms' sites and magnetism (5 of 6 right, but not Co's site).", "known_errors": "The search can miss a lower path or minimum. A second one, with other random starts and twice the effort, moved 5 of 58 random cases' barriers by over 0.1 eV: one down by 0.4 eV (53%), and four up by 8 to 14%. Another learned potential led DFT to a barrier over 0.1 eV lower in 2 of 27 (by 4 to 5%), and to such a deeper minimum in 1 of 28 (by 7% of its binding). Cells about twice as large moved 10 barriers by 0.05 eV on average (1.5% of their mean, but 45% of the smallest), and their binding energies by up to 7%, though the cases that depend most on the k-mesh weren't among them. In 4 cases VASP, on the same structures, differed by up to 0.02 eV in the barrier (at most 8%) and up to 0.13 eV in the binding energy (29% of that one).", "definitions": "A minimum counts if the guest has pulled none of the sheet's atoms from its place and lies within 4.1 Å of the defect's axis, or else only where no other was found. A landing is the lowest such one that an atom dropped from that side relaxed into, which can lie within the sheet, or at which the proposed paths stopped at over 1.8 Å from the middle on that side, if the way from there has the same top. A barrier is the path's top over that landing, so it leaves out the energy to get away again afterwards. The binding energy is the free atom's and the empty sheet's, less that of the deepest minimum that counts, which needn't lie on the path. A height is over the sheet's middle plane, as that lies about the atom. The solid metal is bcc Na.", "empty_sheet": {"cell": "Pt16S30", "unstrained_lattice_constant_A": 3.524, "faces_are_alike": true, "widest_straight_channel_radius_to_the_nuclei_A": 1.9, "cell_moment_muB": {"r²SCAN+rVV10": 0.0, "HSE06+rVV10": 0.0, "rev-vdW-DF2": 0.0, "RPBE": 0.0}, "highest_filled_and_lowest_empty_level_from_the_upper_vacuum_eV": {"r²SCAN+rVV10": [-6.14, -5.29], "HSE06+rVV10": [-6.33, -5.17]}, "about": "This is the lowest form that was found from starts near the plain cut. One whose atoms have hopped to other sites could be lower.", "largest_move_as_the_opening_relaxed_A": 0.17}, "free_atom_moment_muB": {"r²SCAN+rVV10": 1.0, "HSE06+rVV10": 1.0, "rev-vdW-DF2": 1.0, "RPBE": 1.0}, "energies": {"barrier_from_above_eV": {"r²SCAN+rVV10": 2.54, "HSE06+rVV10": 2.46, "rev-vdW-DF2": 2.5, "RPBE": 2.52}, "binding_energy_eV": {"r²SCAN+rVV10": 2.92, "HSE06+rVV10": 2.99, "rev-vdW-DF2": 2.56, "RPBE": 2.29}, "top_over_the_free_atom_eV": {"r²SCAN+rVV10": -0.38, "HSE06+rVV10": -0.53, "rev-vdW-DF2": -0.06, "RPBE": 0.23}, "deepest_minimum_over_the_solid_metal_eV": {"r²SCAN+rVV10": -1.79}, "top_over_the_solid_metal_eV": {"r²SCAN+rVV10": 0.75}, "deepest_minimum_over_an_adatom_on_the_perfect_sheet_eV": {"r²SCAN+rVV10": -1.01, "HSE06+rVV10": -1.24, "rev-vdW-DF2": -0.87, "RPBE": -0.87}, "top_over_an_adatom_on_the_perfect_sheet_eV": {"r²SCAN+rVV10": 1.53, "HSE06+rVV10": 1.22, "rev-vdW-DF2": 1.63, "RPBE": 1.64}}, "agreement": {"barrier_from_above": "The 4 functionals span 0.08 eV (3% of r²SCAN+rVV10's value), and agree on the sign.", "binding_energy": "The 4 functionals span 0.70 eV (24% of r²SCAN+rVV10's value), and agree on the sign.", "top_over_the_free_atom": "The 4 functionals span 0.76 eV (200% of r²SCAN+rVV10's value), and differ in sign."}, "rates": {"about": "log₁₀ of the passages a second of an atom at the upper landing, by Arrhenius's law with an assumed, and not calculated, attempt frequency of 10¹³ per second. It leaves out getting away on the far side, and the atom's leaving by easier ways.", "at_100_C": {"r²SCAN+rVV10": -21.3, "HSE06+rVV10": -20.2, "rev-vdW-DF2": -20.8, "RPBE": -21.0, "spread_in_decades": 1.1}, "at_400_C": {"r²SCAN+rVV10": -6.0, "HSE06+rVV10": -5.4, "rev-vdW-DF2": -5.7, "RPBE": -5.9, "spread_in_decades": 0.6}}, "landing_from_above": {"height_A": 2.49, "nearest_neighbours_A": {"Pt": [2.98, 2.98]}, "guest_hirshfeld_moment_muB": 0.0, "guest_bader_charge_e": 0.89, "largest_move_of_a_sheet_atom_A": 0.09, "cell_moment_muB": {"r²SCAN+rVV10": 1.0, "HSE06+rVV10": 1.0, "rev-vdW-DF2": 1.0, "RPBE": 1.0}, "highest_filled_and_lowest_empty_level_from_the_upper_vacuum_eV": {"r²SCAN+rVV10": [-4.94, -4.36], "HSE06+rVV10": [-5.41, -4.22]}}, "top_of_the_path": {"height_A": -0.61, "nearest_neighbours_A": {"Pt": [2.56, 2.65, 2.9], "S": [2.83]}, "guest_hirshfeld_moment_muB": 0.02, "guest_bader_charge_e": 0.82, "sheet_bonds_opened": ["Pt–S from 2.35 to 3.97 Å"], "largest_move_of_a_sheet_atom_A": 2.02, "cell_moment_muB": {"r²SCAN+rVV10": 1.0, "HSE06+rVV10": 1.0, "rev-vdW-DF2": 1.0, "RPBE": 1.0}, "highest_filled_and_lowest_empty_level_from_the_upper_vacuum_eV": {"r²SCAN+rVV10": [-5.93, -5.55], "HSE06+rVV10": [-6.2, -5.44]}, "energy_of_bending_the_sheet_alone_eV": 2.81}, "path": {"about": "From above to below, in r²SCAN+rVV10, without the finer mesh. Energies count from the landing from above, and the images' include the smearing's entropy.", "steps": [{"minimum_eV": 0.0, "height_A": 2.49, "nearest_neighbours_A": {"Pt": [2.98, 2.98]}}, {"hop": "climbed", "top_eV": 2.54, "images_height_A": [2.49, 2.15, 1.75, 0.46, -0.61, -1.85, -2.27, -2.39, -2.49], "images_eV": [0.0, 0.61, 1.7, 2.22, 2.54, 2.19, 2.06, 0.1, 0.0], "images_cell_moment_muB": [1.0, 1.0, 1.0, 1.0, 1.0, 1.0, 1.0, 1.0, 1.0]}, {"minimum_eV": 0.0, "height_A": -2.49, "nearest_neighbours_A": {"Pt": [2.98, 2.98]}}], "crosses_this_far_from_the_axis_A": 0.7, "higher_paths_tops_eV": [3.23]}, "structures": {"about": "Cartesian positions in Å, from r²SCAN+rVV10, of the guest and of 24 of the sheet's atoms about its way.", "cell": [[14.094, 0.0, 0.0], [-7.047, 12.206, 0.0], [0.0, 0.0, 16.0]], "empty": ["Pt -0.80 1.38 0.00", "Pt -2.62 4.54 0.00", "S -0.84 3.47 1.19", "S -2.58 2.47 -1.19", "Pt 0.80 -1.38 0.00", "S 2.58 -2.47 1.19", "S 0.84 -3.47 -1.19", "Pt 2.59 1.50 -0.08", "S 4.33 0.50 1.22", "S 2.55 -0.49 -1.29", "Pt 0.87 4.53 -0.05", "S 2.60 3.50 1.22", "S 0.85 2.45 -1.29", "Pt 4.35 -1.51 -0.05", "S 4.42 2.55 -1.22", "S -4.42 -2.55 1.22", "Pt -4.35 1.51 0.05", "S -2.55 0.49 1.29", "S -4.33 -0.50 -1.22", "S -4.38 3.56 1.29", "Pt -0.87 -4.53 0.05", "Pt -2.59 -1.50 0.08", "S -0.85 -2.45 1.29", "S -2.60 -3.50 -1.22"], "landing_from_above": ["Na 0.26 0.15 2.46", "Pt -0.78 1.40 -0.04", "Pt -2.63 4.55 0.01", "S -0.85 3.53 1.22", "S -2.65 2.52 -1.24", "Pt 0.83 -1.38 -0.04", "S 2.63 -2.50 1.22", "S 0.86 -3.55 -1.24", "Pt 2.58 1.49 -0.07", "S 4.33 0.49 1.23", "S 2.57 -0.50 -1.29", "Pt 0.87 4.54 -0.05", "S 2.59 3.50 1.23", "S 0.86 2.47 -1.29", "Pt 4.37 -1.52 -0.05", "S 4.41 2.55 -1.21", "S -4.43 -2.56 1.23", "Pt -4.37 1.52 0.05", "S -2.52 0.49 1.24", "S -4.35 -0.49 -1.23", "S -4.38 3.56 1.29", "Pt -0.87 -4.54 0.05", "Pt -2.60 -1.50 0.05", "S -0.83 -2.43 1.24", "S -2.60 -3.52 -1.23"], "top_of_the_path": ["Na -0.55 0.23 -0.62", "Pt -0.91 2.55 -1.64", "Pt -2.71 4.61 -0.15", "S -0.89 3.24 0.51", "S -3.15 2.74 -1.64", "Pt 0.95 -1.75 0.32", "S 2.84 -2.62 1.55", "S 0.83 -3.57 -1.08", "Pt 2.66 1.47 -0.06", "S 4.32 0.51 1.33", "S 2.55 -0.65 -1.05", "Pt 0.94 4.58 -0.19", "S 2.58 3.51 1.15", "S 1.36 2.67 -1.66", "Pt 4.41 -1.55 0.15", "S 4.53 2.56 -1.23", "S -4.49 -2.62 1.39", "Pt -4.40 1.51 0.00", "S -2.66 0.48 1.26", "S -4.34 -0.57 -1.15", "S -4.36 3.56 1.21", "Pt -0.89 -4.60 0.16", "Pt -2.66 -1.58 0.23", "S -0.90 -2.59 1.48", "S -2.62 -3.55 -1.08"]}, "run_times": ["relaxation with r²SCAN+rVV10 in our DFT code (3 atoms): 8 s on 8 vCPUs (AMD EPYC).", "starting structures, relaxed by the learned potential PET-MAD-S 1.6 (46 atoms): 41 s on 4 vCPUs (AMD EPYC).", "r²SCAN+rVV10 relaxations in our DFT code, with searches for lower electronic states, 24 runs (46 to 47 atoms): 76 to 618 s each on 16 vCPUs (AMD EPYC, Intel Xeon).", "a search for resting places and paths, by the learned potential PET-MAD-S 1.6 (47 atoms): 511 s on 8 vCPUs (Intel Xeon).", "r²SCAN+rVV10 climbing elastic band in our DFT code, with a search for lower electronic states at its top, 2 runs (47 atoms): 1,214 to 2,637 s each on 16 vCPUs (Intel Xeon).", "single points in our DFT code, with searches for lower electronic states, by r²SCAN+rVV10, rev-vdW-DF2, RPBE, 4 runs (1 to 47 atoms): 69 to 1,421 s each on 16 vCPUs (AMD EPYC, Intel Xeon).", "HSE06+rVV10 single point in our DFT code, started from r²SCAN+rVV10's, with searches for lower electronic states, 2 runs (47 atoms): 52 to 72 s each on one H100.", "single points in our DFT code, with searches for lower electronic states, by r²SCAN+rVV10 (46 atoms): 278 s on 16 vCPUs (AMD EPYC).", "HSE06+rVV10 single point in our DFT code, started from r²SCAN+rVV10's, with searches for lower electronic states, 2 runs (1 to 46 atoms): 11 to 42 s each on one H200.", "r²SCAN+rVV10 relaxation of the solid metal in our DFT code (1 atoms): 19 s on 8 vCPUs (AMD EPYC)."]}